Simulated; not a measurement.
{"material": "Ir(111) on Ga₂O₃(11−20) (corundum structure)", "family": "metal films on oxides and halides", "design": {"metal": "Ir(111)", "substrate": "alpha-Ga2O3(11-20)"}, "interface": "Ir(111) on Ga₂O₃(11−20) (corundum structure)", "metal_structure": "fcc", "model": "A clean film on a clean face, at 0 K. It is strained to a common cell with at least six of its atoms to a layer, and never to a smaller one or a multiple of that, even where the two lattices match, so it usually meets the face at many different sites. The work of adhesion is the work to part them, or twice the metal's surface energy if that is less. The contact angle follows from it by the Young–Dupré equation.", "method": "r²SCAN+rVV10 with PAW at 450 eV, in the DFT code. The learned potential PET-MAD searched for the face's reconstruction and the film's placing, and DFT relaxed the lowest that it found, with the ceramic's lower half held and the film's outer layers rigid. There is no dipole correction. Each material's crystal and surface energy, and an insulator's band edges, were calculated once beforehand, and aren't among this design's timed runs.", "check_against_measurements": {"summary": "The work of adhesion was compared with published wetting, mostly read at second hand (Harding 1970, Ogino 1973, Li 1992, Gladkikh 2015, and others). Nearly all is of liquid drops, whose works were divided by 0.78, the median ratio of the liquids' measured tensions to the calculated surface energies. On 46 pairs, changes were 0.73 J/m² off, against 0.84 for predicting none, but changes of substrate alone were no better than predicting none, and Fe, Co and Ni on silica came out about 1 J/m² too low. So the least change is supported only for a change of metal. A single contact angle, fitted to all pairs, does better, at 0.60. Pairs that reacted in the laboratory were left out, though some are allowed here, such as Ti on MgO. The angle was not scored, and the height and the barrier are unchecked. Three pairs that were found later, on Y₂O₃ and BaTiO₃, were missed by 0.4 to 0.6 J/m², and leave those figures nearly as they are. Only 16 of the listed crystals were compared, so the rest are unchecked, as are films of Sb, Bi and compounds.", "properties": {"work of adhesion": {"bar": "missed, with an error in a change of 0.73 J/m² where at most 0.45 was allowed, and 73% of signs right where 80% were needed", "least_change_taken_as_resolved": "0.8 J/m²"}}, "failed": {"a work of adhesion's change between two substrates": "an error in a change of 0.68 J/m², against a bar of 0.45 and 0.60 for predicting no change"}}, "work_of_adhesion_J_per_m2": 1.84, "work_to_part_J_per_m2": 1.84, "work_to_part_before_sides_relax_J_per_m2": 2.82, "work_to_part_by_PET_MAD_J_per_m2": 1.3, "given_back_as_sides_relax_J_per_m2": {"film": 0.03, "ceramic": 0.96}, "contact_angle_degrees": 112, "metal_surface_energy_J_per_m2": 2.91, "ceramic_surface_energy_mean_of_both_faces_J_per_m2": 1.89, "first_layer_above_highest_ceramic_atom_angstrom": 2.02, "first_layer_to_nearest_ceramic_atom": {"Ir–O": {"least_angstrom": 2.05, "mean_angstrom": 2.66, "film_atoms": 6, "film_atoms_near_the_least": 3, "near_means_within_angstrom": 0.35}, "Ir–Ga": {"least_angstrom": 2.46, "mean_angstrom": 3.08, "film_atoms": 6, "film_atoms_near_the_least": 1, "near_means_within_angstrom": 0.35}}, "in_the_top_angstrom_of_a_cell_of_the_bare_face": "3 O and 4 Ga", "area_angstrom2": 38.5, "film_principal_strains": [0.0593, -0.0487], "angle_as_laid_between_film_shortest_in_plane_bond_and_face_shortest_repeat_degrees": 0.0, "k_mesh": [5, 4, 1], "electron_barrier_with_HSE06_edges_eV": 1.38, "ceramic_HSE06_gap_on_its_mesh_eV": 4.76, "barrier_range_over_the_middle_atoms_eV": 0.36, "barrier_definition": "The bulk's HSE06 conduction edge, lined up on the electrostatic potential at the slab's middle atoms, less the slab's r²SCAN+rVV10 Fermi level. The range is the span of those atoms' line-ups. That span is between single sites of a thin, relaxed slab, and isn't the mean's error. In 173 test designs the innermost atoms alone moved the mean by at most about 0.25 eV.", "bulk_HSE06_and_r2SCAN_edges_seconds_on_16_CPUs": 32, "structure_relaxed_by_PET_MAD": {"cell_angstrom": [[0.476, 5.29, 0.0], [-7.277, 0.0, 0.0], [0.0, 0.0, 28.936]], "elements": ["O", "O", "O", "Ga", "Ga", "Ga", "Ga", "O", "O", "O", "O", "O", "O", "Ga", "Ga", "Ga", "Ga", "O", "O", "O", "O", "O", "O", "Ga", "Ga", "Ga", "Ga", "O", "O", "O", "O", "O", "O", "Ga", "Ga", "Ga", "Ga", "O", "O", "O", "Ir", "Ir", "Ir", "Ir", "Ir", "Ir", "Ir", "Ir", "Ir", "Ir", "Ir", "Ir", "Ir", "Ir", "Ir", "Ir", "Ir", "Ir", "Ir", "Ir", "Ir", "Ir", "Ir", "Ir"], "positions_angstrom": [[-2.686, 0.122, 5.504], [-4.162, 2.652, 5.604], [-6.798, 3.568, 5.5], [-2.669, 1.766, 6.456], [-0.636, 4.671, 6.34], [-3.717, 4.395, 6.15], [-6.005, 2.159, 6.355], [-2.397, 3.52, 7.215], [-0.661, 1.364, 6.819], [-5.316, 0.319, 6.999], [-5.347, 2.706, 8.026], [-0.277, 4.52, 8.222], [-2.886, 0.899, 8.183], [-5.84, 4.209, 8.942], [-4.634, 1.17, 8.854], [-0.938, 1.153, 8.789], [-2.177, 4.195, 8.963], [-3.949, 4.486, 9.644], [-6.49, 0.803, 9.644], [-1.581, 2.645, 9.865], [-1.819, -0.011, 10.474], [-4.194, 1.857, 10.696], [-6.238, 3.424, 10.701], [-2.444, 1.522, 11.396], [-0.698, 3.75, 11.397], [-4.382, 3.781, 11.409], [-6.038, 1.521, 11.393], [-2.631, 3.535, 12.138], [-0.544, 1.801, 12.075], [-5.547, 0.0, 12.313], [-5.153, 2.783, 13.19], [-0.358, 4.066, 13.333], [-2.752, 0.976, 13.265], [-5.825, 4.547, 13.893], [-4.18, 1.72, 14.418], [-0.761, 2.104, 13.892], [-2.371, 4.478, 13.777], [-4.527, -0.325, 14.704], [-6.928, 0.937, 14.722], [-2.154, 2.927, 14.818], [-4.176, 4.712, 16.821], [-3.957, 7.369, 16.85], [-6.442, 6.4, 16.81], [-1.66, 5.602, 16.938], [-6.183, 9.062, 16.863], [-1.458, 8.252, 16.88], [-2.625, 4.402, 19.061], [-2.405, 7.057, 19.06], [-4.9, 6.159, 19.046], [-7.366, 5.22, 19.047], [-4.647, 8.808, 19.043], [-7.143, 7.861, 19.03], [-1.061, 4.048, 21.222], [-0.824, 6.693, 21.222], [-3.328, 5.811, 21.222], [-5.833, 4.929, 21.222], [-3.091, 8.456, 21.222], [-5.596, 7.574, 21.222], [-4.243, 4.636, 23.436], [-4.005, 7.28, 23.436], [-6.51, 6.399, 23.436], [-1.738, 5.517, 23.436], [-6.272, 9.044, 23.436], [-1.5, 8.162, 23.436]]}, "structure_relaxed_by_DFT": {"cell_angstrom": [[0.476, 5.29, 0.0], [-7.277, 0.0, 0.0], [0.0, 0.0, 28.936]], "elements": ["O", "O", "O", "Ga", "Ga", "Ga", "Ga", "O", "O", "O", "O", "O", "O", "Ga", "Ga", "Ga", "Ga", "O", "O", "O", "O", "O", "O", "Ga", "Ga", "Ga", "Ga", "O", "O", "O", "O", "O", "O", "Ga", "Ga", "Ga", "Ga", "O", "O", "O", "Ir", "Ir", "Ir", "Ir", "Ir", "Ir", "Ir", "Ir", "Ir", "Ir", "Ir", "Ir", "Ir", "Ir", "Ir", "Ir", "Ir", "Ir", "Ir", "Ir", "Ir", "Ir", "Ir", "Ir"], "positions_angstrom": [[-2.686, 0.122, 5.504], [-4.162, 2.652, 5.604], [-6.798, 3.568, 5.5], [-2.669, 1.766, 6.456], [-0.636, 4.671, 6.34], [-3.717, 4.395, 6.15], [-6.005, 2.159, 6.355], [-2.397, 3.52, 7.215], [-0.661, 1.364, 6.819], [-5.316, 0.319, 6.999], [-5.347, 2.706, 8.026], [-0.277, 4.52, 8.222], [-2.886, 0.899, 8.183], [-5.84, 4.209, 8.942], [-4.634, 1.17, 8.854], [-0.938, 1.153, 8.789], [-2.177, 4.195, 8.963], [-3.949, 4.486, 9.644], [-6.49, 0.803, 9.644], [-1.581, 2.645, 9.865], [-1.821, 0.003, 10.449], [-4.199, 1.846, 10.664], [-6.242, 3.419, 10.655], [-2.45, 1.516, 11.443], [-0.696, 3.748, 11.347], [-4.396, 3.764, 11.404], [-6.026, 1.501, 11.409], [-2.643, 3.489, 12.104], [-0.534, 1.815, 12.086], [-5.566, -0.039, 12.316], [-5.234, 2.71, 13.092], [-0.334, 4.162, 13.235], [-2.907, 0.885, 13.164], [-5.814, 4.514, 13.939], [-4.263, 1.6, 14.31], [-0.421, 2.304, 13.889], [-2.335, 4.421, 13.748], [-4.489, -0.481, 14.658], [-6.748, 0.973, 14.659], [-1.994, 2.842, 14.713], [-4.063, 4.636, 16.735], [-3.842, 7.297, 16.738], [-6.341, 6.358, 16.727], [-1.558, 5.516, 16.79], [-6.074, 9.012, 16.681], [-1.344, 8.164, 16.755], [-2.525, 4.312, 18.916], [-2.289, 6.961, 18.919], [-4.796, 6.074, 18.909], [-7.274, 5.154, 18.9], [-4.562, 8.73, 18.904], [-7.05, 7.798, 18.893], [-0.966, 3.972, 21.093], [-0.728, 6.617, 21.093], [-3.233, 5.736, 21.093], [-5.738, 4.854, 21.093], [-2.995, 8.38, 21.093], [-5.5, 7.499, 21.093], [-4.147, 4.56, 23.307], [-3.909, 7.205, 23.307], [-6.414, 6.323, 23.307], [-1.642, 5.442, 23.307], [-6.176, 8.968, 23.307], [-1.404, 8.087, 23.307]]}, "run_times": ["search of a film's placings with PET-MAD (64 atoms): 52 s on 16 vCPUs (AMD EPYC).", "r²SCAN+rVV10 relaxation of a slab, 5 runs (24 to 64 atoms): 54 to 898 s each on 16 vCPUs (AMD EPYC, Intel Xeon).", "r²SCAN+rVV10 levels of a slab (64 atoms): 83 s on 16 vCPUs (AMD EPYC)."]}